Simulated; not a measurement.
{"material": "amorphous SiO₂/largely crystalline HfO₂ with an oxide layer of 50% Pm and 50% Sm, at 10.9×10¹⁴ cations/cm²", "family": "thinner and thicker dipole layers between amorphous silica and largely crystalline hafnia", "design": {"dopant": "Pm", "codopant": "Sm", "share": 50, "cations": 12}, "added_cations_1e14_per_cm2": {"Pm": 5.44, "Sm": 5.44}, "method": "Learned potentials made this structure. NEP89 quenched the two films, and PET-MAD relaxed them, and then, with every mass set to 25 u, melted the middle of the stack at 5000 K, held it at 3200 K for 4.5 ps, cooled it to 1400 K in 9 ps and then to 100 K, and relaxed it. r²SCAN in our DFT code at 500 eV (PAW, Γ point, dipole correction) then relaxed it for up to 12 steps, towards 0.12 eV/Å. Atoms tagged 0 stayed where the potentials put them, and those tagged 2 moved as one body. The undoped stacks' and crystalline oxides' values were calculated beforehand in our DFT code, with the same PAW files. A threshold shift is the vacuum step of a blank, which is the same stack with a layer of HfO₂, less this stack's. The learned potential is poor for open 4f shells, so it melted La in place of Pm, and only the DFT relaxation tells the two apart. There Pm is trivalent, with its 4f electrons held in the core, so their levels are left out of the gap. The learned potential is poor for open 4f shells, so it melted Y in place of Sm, and only the DFT relaxation tells the two apart. There Sm is trivalent, with its 4f electrons held in the core, so their levels are left out of the gap. The blank's layer has as many cations as this one. What HSE06 adds to the blank is taken from a blank with eight. No cell was tested for whether bonds still join the silica to the hafnia.", "check_against_measurements": "At this dose the method failed its check. With La, Al and Y, mean shifts from the blank were 0.37 V off, where predicting no shift gives 0.29, though the three came out in the measured order. From the stack with no layer, which wasn't the check's zero, they were 0.20 V off. The measured values were interpolated or scaled from other doses, and the other elements and quantities are unchecked at this one. No measured shift was compared for Pm. No measured shift was compared for Sm.", "limits": "There is no silicon channel, gate metal or fixed charge, and the layer was put at the interface by hand. The potentials have no explicit long-range electrostatics. PET-MAD's energies favour large dipoles more than r²SCAN's do, so it probably exaggerates differences between layers. The slab's free faces can set its gap. The melt's height is fixed by an assumed volume for each oxide, which the added thickness mostly repeats.", "note": "This is one small glass. Its step scatters from glass to glass by 0.6 to 1.2 V, depending on the layer, so only the mean of many is a prediction. A state's shares are as our DFT code divides it among the atoms, and another division would give other shares.", "caution": "Some of these results are doubtful; see the notes after them.", "zero_of_the_shifts": "The blank only adds HfO₂ to HfO₂, which should shift nothing, yet its vacuum step lies 0.41 ± 0.05 V from that of the stack with no layer, for an unknown cause. So the zero of these shifts is unsure by about that much, and those from the blank were mostly more negative than the measured ones.", "threshold_shift_of_all_cells_V": {"mean": -0.766, "standard_error": 0.071, "cells": 128, "mean_from_the_stack_with_no_layer": -0.356}, "r2SCAN": {"vacuum_step_hafnia_less_silica_eV": 0.018, "slab_gap_eV": 3.711, "highest_filled_state_shares": {"O": 0.95, "Si": 0.0, "Hf": 0.05, "Pm": 0.0, "Sm": 0.0}, "lowest_empty_state_shares": {"O": 0.62, "Si": 0.14, "Hf": 0.05, "Pm": 0.13, "Sm": 0.07}, "threshold_shift_V": -1.888, "largest_force_left_eV_per_angstrom": 0.095, "dopants": {"Pm": {"effective_coordination_number": 5.39, "oxygen_bond_angstrom": 2.38, "share_of_its_oxygens_on_Si": 0.43, "share_of_its_oxygens_on_Hf": 0.57}, "Sm": {"effective_coordination_number": 5.59, "oxygen_bond_angstrom": 2.354, "share_of_its_oxygens_on_Si": 0.5, "share_of_its_oxygens_on_Hf": 0.46}}, "Si_O_Si_bridges": 40, "oxygens_on_one_Si": 16, "O_O_bonds": 0}, "structure_from_the_learned_potentials": {"cell_angstrom": [10.5, 10.5, 31.0], "elements": "O Si Si O Si Si O O O O O O O O Si Si O Si O O Si O Si O O O O O O O O O Si Si Si Si O Si O O O O O O O O O Si Si Si O O Si O Si Si Si O O Si O Si O O O O O O O O Si O O O O Hf O Hf Hf O O Hf O O Hf O O O O O O O O O Hf O O O O Hf Hf O Hf Hf Hf O O Hf O Hf O O Hf Hf Hf O Hf O Hf Hf O Hf O O O O O O O O O O O O Hf O O Hf O O Hf Hf O O O O O O Pm O Pm O O O Sm O O Pm Sm Sm O O O O Sm Pm Pm O O O O Pm Sm Sm", "tags": "001111010100100111101010100001111000001110011111100001000101111000001001212112212111211222221112121212211222212222211212111111122121111222211212111111111111111111111111111111", "positions_angstrom": [[3.792, 8.636, 7.871], [7.759, 6.128, 6.138], [8.926, 1.106, 9.459], [4.228, 6.937, 12.362], [10.264, 8.885, 8.993], [0.695, 8.942, 11.999], [2.529, 9.743, 5.942], [3.222, 0.439, 10.54], [0.84, 8.974, 7.745], [9.601, 7.438, 8.995], [9.82, 1.981, 8.273], [0.315, 0.647, 6.253], [1.803, 7.784, 12.073], [5.934, 2.507, 5.847], [5.158, 8.145, 8.612], [3.094, 0.152, 12.09], [4.415, 3.616, 12.199], [3.125, 1.404, 9.221], [3.301, 3.609, 14.589], [5.305, 6.587, 8.23], [8.966, 0.294, 17.04], [7.894, 6.068, 7.749], [2.662, 6.572, 12.684], [7.062, 10.428, 5.802], [5.824, 3.025, 10.11], [6.581, 5.103, 5.69], [7.075, 1.338, 8.0], [5.059, 8.904, 5.564], [7.426, 7.683, 5.729], [5.097, 8.376, 10.224], [10.006, 8.672, 13.029], [3.349, 1.378, 13.166], [5.204, 4.268, 10.948], [0.003, 4.905, 6.277], [1.467, 10.311, 7.026], [2.9, 5.617, 6.071], [6.392, 8.9, 7.869], [5.436, 4.038, 6.155], [7.283, 6.34, 17.425], [6.579, 8.345, 12.523], [7.406, 1.107, 10.206], [0.161, 3.307, 6.123], [8.515, 2.015, 5.951], [4.059, 5.017, 10.032], [9.214, 0.82, 13.295], [2.553, 2.805, 9.696], [9.176, 10.091, 8.929], [9.47, 2.096, 12.349], [6.122, 1.694, 9.28], [7.073, 1.446, 6.381], [10.377, 5.223, 7.876], [4.625, 1.343, 8.579], [3.629, 8.592, 6.235], [9.168, 5.147, 10.164], [6.535, 8.962, 6.23], [9.963, 1.967, 6.653], [4.356, 5.309, 8.495], [10.056, 1.273, 17.761], [9.2, 5.596, 5.556], [4.203, 2.786, 13.537], [0.451, 9.147, 10.433], [5.124, 8.242, 11.871], [9.808, 1.681, 10.745], [1.372, 5.433, 5.603], [4.016, 4.548, 5.484], [2.956, 5.472, 7.696], [5.168, 4.098, 7.77], [2.117, 0.875, 8.1], [8.61, 9.588, 18.061], [3.246, 7.139, 5.663], [9.157, 5.873, 8.728], [8.383, 3.248, 12.411], [4.297, 7.346, 25.516], [7.759, 5.888, 20.333], [0.8, 10.16, 25.471], [2.392, 9.952, 21.283], [3.123, 1.232, 21.215], [0.799, 3.541, 23.981], [4.3, 8.792, 23.994], [9.707, 5.665, 14.07], [6.051, 4.956, 23.5], [9.479, 4.63, 21.105], [6.044, 8.751, 19.417], [1.941, 5.202, 12.18], [4.298, 3.54, 23.984], [3.145, 9.264, 19.44], [4.203, 9.533, 12.505], [6.051, 10.205, 23.51], [0.798, 4.906, 25.456], [7.797, 10.16, 25.471], [7.801, 4.907, 25.456], [2.549, 4.954, 23.5], [3.548, 2.461, 18.805], [1.976, 9.617, 15.299], [10.04, 3.27, 17.357], [7.796, 2.102, 25.512], [7.962, 3.844, 16.821], [7.796, 7.347, 25.515], [4.437, 3.827, 21.833], [6.048, 6.202, 25.086], [1.208, 5.902, 18.138], [4.297, 2.1, 25.514], [0.799, 8.794, 23.997], [4.308, 7.674, 19.229], [4.544, 2.335, 20.461], [2.55, 2.426, 23.699], [9.549, 7.679, 23.705], [7.799, 8.793, 23.995], [9.548, 10.206, 23.515], [6.071, 5.084, 21.42], [6.048, 7.679, 23.704], [2.548, 10.207, 23.512], [9.548, 6.201, 25.086], [9.547, 0.959, 25.096], [2.548, 6.202, 25.086], [1.039, 8.396, 21.868], [6.366, 2.621, 16.008], [0.799, 2.102, 25.511], [6.059, 9.698, 21.246], [6.048, 0.955, 25.093], [2.273, 1.507, 16.29], [8.34, 5.765, 15.671], [0.109, 6.161, 20.061], [7.728, 1.172, 16.48], [0.737, 4.065, 21.794], [0.734, 10.227, 20.05], [7.782, 3.838, 21.895], [9.548, 2.427, 23.701], [4.303, 10.158, 25.468], [4.697, 7.52, 17.231], [4.3, 4.906, 25.457], [2.799, 6.276, 19.291], [6.844, 5.287, 14.48], [4.234, 9.014, 21.835], [3.189, 3.132, 17.054], [9.55, 4.954, 23.499], [6.047, 2.427, 23.7], [7.798, 3.541, 23.982], [2.549, 7.68, 23.704], [8.445, 7.772, 15.459], [7.399, 4.773, 18.659], [2.549, 0.957, 25.094], [7.804, 8.933, 21.791], [0.799, 7.346, 25.515], [5.13, 4.114, 16.7], [4.919, 1.53, 16.708], [1.545, 10.295, 12.495], [2.502, 6.501, 14.311], [1.592, 10.29, 17.96], [5.91, 3.98, 19.665], [9.67, 8.554, 20.45], [6.291, 5.34, 11.303], [0.987, 7.861, 17.592], [9.779, 10.17, 15.738], [6.867, 8.469, 17.232], [2.593, 5.21, 16.658], [0.081, 2.923, 15.455], [2.176, 6.033, 21.514], [8.028, 5.293, 12.446], [4.396, 5.9, 15.692], [10.147, 5.43, 16.791], [4.856, 6.543, 20.861], [9.104, 3.825, 19.243], [0.47, 2.765, 12.726], [7.977, 9.399, 13.944], [4.216, 10.422, 15.256], [0.862, 3.916, 10.479], [6.002, 1.013, 20.605], [6.238, 9.448, 15.359], [5.582, 2.213, 14.176], [1.268, 3.734, 18.138], [0.468, 7.886, 15.32], [0.726, 0.968, 14.593], [1.076, 4.466, 14.261]]}, "structure_after_r2SCAN": {"cell_angstrom": [10.5, 10.5, 31.0], "elements": "O Si Si O Si Si O O O O O O O O Si Si O Si O O Si O Si O O O O O O O O O Si Si Si Si O Si O O O O O O O O O Si Si Si O O Si O Si Si Si O O Si O Si O O O O O O O O Si O O O O Hf O Hf Hf O O Hf O O Hf O O O O O O O O O Hf O O O O Hf Hf O Hf Hf Hf O O Hf O Hf O O Hf Hf Hf O Hf O Hf Hf O Hf O O O O O O O O O O O O Hf O O Hf O O Hf Hf O O O O O O Pm O Pm O O O Sm O O Pm Sm Sm O O O O Sm Pm Pm O O O O Pm Sm Sm", "tags": "001111010100100111101010100001111000001110011111100001000101111000001001212112212111211222221112121212211222212222211212111111122121111222211212111111111111111111111111111111", "positions_angstrom": [[3.792, 8.636, 7.871], [7.759, 6.128, 6.138], [8.879, 1.073, 9.42], [4.276, 6.788, 12.31], [10.242, 8.888, 8.967], [0.837, 8.817, 11.883], [2.529, 9.743, 5.942], [3.359, 0.211, 10.43], [0.84, 8.974, 7.745], [9.582, 7.44, 9.011], [9.82, 1.981, 8.273], [0.315, 0.647, 6.253], [1.892, 7.615, 11.702], [5.934, 2.507, 5.847], [5.158, 8.145, 8.612], [3.288, -0.034, 11.988], [4.649, 3.571, 12.229], [3.135, 1.327, 9.25], [3.403, 3.373, 14.504], [5.305, 6.587, 8.23], [9.178, -0.008, 17.003], [7.894, 6.068, 7.749], [2.673, 6.454, 12.517], [7.062, 10.428, 5.802], [5.893, 2.995, 10.073], [6.581, 5.103, 5.69], [7.075, 1.338, 8.0], [5.059, 8.904, 5.564], [7.426, 7.683, 5.729], [5.13, 8.318, 10.209], [10.224, 8.577, 12.999], [3.515, 1.231, 13.007], [5.256, 4.238, 10.889], [0.003, 4.905, 6.277], [1.467, 10.311, 7.026], [2.9, 5.617, 6.071], [6.392, 8.9, 7.869], [5.436, 4.038, 6.155], [7.452, 6.13, 17.258], [6.738, 8.027, 12.37], [7.355, 0.977, 10.191], [0.161, 3.307, 6.123], [8.515, 2.015, 5.951], [4.046, 4.924, 10.01], [9.194, 0.774, 13.238], [2.55, 2.65, 9.881], [9.144, 10.076, 8.844], [9.436, 2.08, 12.334], [6.112, 1.64, 9.282], [7.073, 1.446, 6.381], [10.377, 5.223, 7.876], [4.625, 1.343, 8.579], [3.629, 8.592, 6.235], [9.224, 5.108, 10.136], [6.535, 8.962, 6.23], [9.963, 1.967, 6.653], [4.356, 5.309, 8.495], [10.237, 1.041, 17.648], [9.2, 5.596, 5.556], [4.355, 2.615, 13.466], [0.407, 9.215, 10.398], [5.235, 8.041, 11.822], [9.723, 1.677, 10.705], [1.372, 5.433, 5.603], [4.016, 4.548, 5.484], [2.956, 5.472, 7.696], [5.168, 4.098, 7.77], [2.117, 0.875, 8.1], [8.893, 9.299, 18.059], [3.246, 7.139, 5.663], [9.157, 5.873, 8.728], [8.414, 3.29, 12.404], [4.53, 6.976, 25.216], [7.881, 5.626, 20.149], [1.032, 9.79, 25.172], [2.605, 9.668, 20.988], [3.468, 0.882, 20.956], [1.032, 3.17, 23.682], [4.532, 8.422, 23.694], [9.8, 5.653, 13.945], [6.284, 4.585, 23.2], [9.671, 4.381, 20.916], [6.218, 8.411, 19.283], [1.992, 5.052, 12.057], [4.531, 3.169, 23.684], [3.3, 9.04, 19.109], [4.403, 9.383, 12.472], [6.284, 9.835, 23.21], [1.031, 4.536, 25.156], [8.029, 9.789, 25.171], [8.034, 4.537, 25.157], [2.782, 4.584, 23.201], [3.679, 2.399, 18.65], [2.17, 9.358, 15.228], [10.167, 3.022, 17.226], [8.029, 1.732, 25.212], [8.089, 3.566, 16.625], [8.029, 6.976, 25.215], [4.71, 3.407, 21.574], [6.28, 5.832, 24.786], [1.316, 5.727, 17.965], [4.529, 1.73, 25.215], [1.032, 8.424, 23.697], [4.456, 7.412, 19.162], [4.826, 2.012, 20.154], [2.782, 2.055, 23.399], [9.782, 7.309, 23.405], [8.031, 8.423, 23.695], [9.78, 9.836, 23.215], [6.235, 4.762, 21.178], [6.28, 7.309, 23.404], [2.781, 9.836, 23.212], [9.781, 5.83, 24.787], [9.78, 0.588, 24.796], [2.781, 5.831, 24.786], [1.297, 8.024, 21.564], [6.462, 2.258, 16.007], [1.031, 1.732, 25.211], [6.31, 9.449, 21.028], [6.281, 0.584, 24.793], [2.429, 1.252, 16.2], [8.44, 5.605, 15.524], [0.229, 5.955, 19.852], [7.852, 0.7, 16.393], [0.96, 3.802, 21.482], [0.934, 9.971, 19.846], [7.994, 3.498, 21.61], [9.78, 2.057, 23.401], [4.535, 9.788, 25.168], [4.856, 7.191, 17.195], [4.532, 4.535, 25.157], [2.89, 6.072, 19.101], [6.866, 5.327, 14.37], [4.454, 8.654, 21.479], [3.236, 2.979, 16.908], [9.782, 4.584, 23.199], [6.279, 2.056, 23.4], [8.03, 3.171, 23.682], [2.782, 7.31, 23.404], [8.579, 7.634, 15.363], [7.581, 4.555, 18.469], [2.781, 0.586, 24.794], [8.05, 8.62, 21.505], [1.031, 6.976, 25.216], [5.237, 3.806, 16.511], [5.104, 1.119, 16.716], [1.756, 10.099, 12.408], [2.441, 6.494, 14.129], [1.714, 9.953, 17.72], [6.117, 3.674, 19.388], [9.92, 8.306, 20.216], [6.313, 5.378, 11.073], [1.044, 7.663, 17.421], [9.999, 9.889, 15.693], [6.954, 8.332, 17.113], [2.66, 5.029, 16.41], [0.178, 2.683, 15.332], [2.306, 5.77, 21.289], [8.08, 5.463, 12.292], [4.628, 5.745, 15.486], [10.292, 5.202, 16.547], [4.88, 6.126, 20.728], [9.278, 3.611, 19.036], [0.481, 2.67, 12.619], [8.016, 9.288, 13.871], [4.262, 10.301, 15.103], [0.809, 3.753, 10.561], [6.316, 0.697, 20.228], [6.137, 9.132, 15.135], [5.67, 1.943, 14.161], [1.397, 3.551, 17.944], [0.528, 7.718, 15.194], [0.871, 0.747, 14.45], [1.172, 4.39, 14.298]]}, "notes_on_the_results": {"known_limit": "Where our DFT code holds a lanthanide's 4f shell in the core, it uses pslibrary's PAW files with an added f projector. That projector was set by agreement with VASP, so a repeat in VASP isn't wholly independent. "}, "run_times": ["melt and quench of 2 cells with the learned potential PET-MAD, 64 runs (174 atoms): 3,325 to 5,804 s each on 4 vCPUs (AMD EPYC, Intel Xeon).", "r²SCAN relaxation in our DFT code, 128 runs (174 atoms): 193 to 1,130 s each on 16 vCPUs (AMD EPYC, Intel Xeon).", "HSE06 single point in our DFT code, 4 runs (174 atoms): 570 to 1,102 s each on 16 vCPUs (AMD EPYC, Intel Xeon)."]}